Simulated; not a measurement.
{"formula": "Fe2O(BO3)", "space_group": "P2_1/c", "property": "band gap and magnetic moments under pressure", "method": {"name": "r²SCAN+U (U = 2.5 eV on Fe), from cells of slightly less and more volume with the shape and atoms relaxed, at 0 K", "program": "dft", "known_error": "In our tests of r²SCAN on nine mostly stiff crystals without moments, the gap's dE/d ln V was on average 1.0 eV from the measured one and its dE/dP 7 meV per GPa, though a soft crystal's error per GPa can be many times that, and those tests say nothing of a magnet's slopes."}, "notes": ["The remaining notes are on the crystal's structure and ground state.", "In our tests on oxides, the gap in r²SCAN with a U missed measured ones by 0.5 eV on average, and was about as often too wide as too narrow.", "r²SCAN+U can choose the wrong magnetic order, or give one to a crystal that really has none.", "With a U, an order of the d orbitals can distort a crystal far more than it really does."], "caution": "The crystal's structure or ground state is in some doubt; see the notes after the results.", "structure": {"cell": {"a": 3.13, "b": 9.356, "c": 10.026, "beta": 108.17}, "sites": [["Fe", "4e", 0.0502, 0.1027, 0.3118], ["Fe", "4e", 0.3216, 0.6177, 0.5659], ["B", "4e", 0.36, 0.1672, 0.6297], ["O", "4e", 0.1341, 0.5041, 0.3869], ["O", "4e", 0.2413, 0.2432, 0.5041], ["O", "4e", 0.3695, 0.0233, 0.6294], ["O", "4e", 0.4715, 0.2414, 0.7568]], "relaxed_in": "r²SCAN+U (U = 2.5 eV on Fe)", "starting_structure": "a calculated one from the Materials Project"}, "values": {"gap_slope_with_pressure_meV_per_GPa": -10.6, "gap_slope_with_log_volume_eV": 1.63, "least_direct_gap_slope_with_log_volume_eV": 1.62, "log_moment_slope_with_log_volume": 0.09, "hydrostatic_bulk_modulus_GPa": 154}, "ground_state": {"method": "r²SCAN+U", "program": "dft", "energy_above_hull_meV_per_atom": 25, "band_gap_eV": 0.94, "magnetic_order": "antiferromagnetic"}, "notes_on_the_results": {"notes": ["With 2% less and more volume (steps of 0.02 in ln V), and the shape and atoms relaxed, in the same magnetic order, the pressure changes by +3.23 and −2.94 GPa, which is a bulk modulus of 154 GPa. Each 1% of volume changes a by 0.43%, b by 0.30% and c by 0.29%, and the angles too.", "The r²SCAN+U gap changes by −34 meV when squeezed and by +32 meV when stretched, so dE/d ln V is 1.63 eV and dE/dP is −10.6 meV per GPa.", "The least direct gap changes by −34 meV when squeezed and by +31 meV when stretched, so its dE/d ln V is 1.62 eV and its dE/dP is −10.5 meV per GPa.", "The integral of the spin density's size, which is 1.20 μB per atom, changes by −0.18% when squeezed and by +0.17% when stretched, so d ln m/d ln V is 0.09.", "The remaining notes are on the crystal's structure and ground state.", "The crystal's relaxation began in space group Pnma with 28 atoms in the primitive cell, and didn't keep that symmetry.", "The crystal lies 25 meV per atom above another structure of this formula, one from the Materials Project in space group P2_1/c too but with its atoms arranged differently.", "In rougher runs, whose k-points may differ, another magnetic order has nearly the lowest one's energy, and a gap in r²SCAN+U that is about 0.6 eV narrower."]}, "run_times": {"this_property": ["r²SCAN+U relaxation in a fixed cell, 7 runs (56 atoms, 72 k-points, spin-polarised): from 2.4 min (3 steps) to 4.6 min (7 steps) on 16 vCPUs (AMD EPYC), summing to 24 min.", "r²SCAN+U single point with band energies, 3 runs (56 atoms, 72 k-points, spin-polarised): from 79 s (bands at 30 k-points) to 2.4 min (bands at 74 k-points) on 16 vCPUs (AMD EPYC), summing to 5.8 min.", "Together these used 7.9 vCPU-hours."]}}